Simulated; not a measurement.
{"formula": "MnRhSn4", "space_group": "I422", "property": "plasma frequency and Fermi velocity", "method": {"name": "r²SCAN", "program": "The DFT code and BoltzTraP2 26.3.1", "known_error": "In our tests on 28 metals, its plasma frequencies missed the measured ones by 13% in the median and were mostly too high, most of all in the magnets Fe and FeSn, at 1.7 and 2.6 times the measured."}, "notes": ["BoltzTraP2 interpolated the bands from 548 irreducible k-points. The sums over the Fermi surface are at 300 K, without spin–orbit coupling. The plasma frequency is Drude's, unscreened. All electrons are taken to have one mean free path λ, which isn't calculated. Correlations that make electrons heavier are left out.", "These are the figures of the magnetic order that is given, and can change much with that order.", "The remaining notes are on the crystal's structure and ground state.", "r²SCAN puts grey tin, the reference for Sn, about 0.1 eV per atom too far below white tin, the metal (against the real difference in Mehl et al., arXiv:2010.07168). So a metal's formation energy can be about 0.1 eV too high for each Sn atom, as our fit to measured intermetallics also finds, with a wide scatter. That changes its energy above the hull only where elemental Sn is a competing phase.", "r²SCAN can give a metal moments that are too large, or that the real one lacks, and can choose the wrong order."], "values": {"plasma_frequency_eV": 2.44, "rms_fermi_velocity_1e5_m_per_s": 3.75, "resistivity_times_mean_free_path_1e-16_ohm_m2": 34.1, "lowest_plasma_frequency_eV": 2.34, "highest_plasma_frequency_eV": 2.49, "resistivity_times_mean_free_path_along_best_axis_1e-16_ohm_m2": 33.6, "resistivity_times_mean_free_path_along_worst_axis_1e-16_ohm_m2": 35.4}, "structure": {"cell": {"a": 6.63, "c": 5.51}, "sites": [["Mn", "2a", 0, 0, 0], ["Rh", "2b", 0, 0, 0.5], ["Sn", "8j", 0.3398, 0.8398, 0.25]], "relaxed_in": "r²SCAN", "starting_structure": "a calculated one from the Open Quantum Materials Database"}, "ground_state": {"method": "r²SCAN", "program": "dft", "energy_above_hull_meV_per_atom": 63, "magnetic_order": "antiferromagnetic"}, "notes_on_the_results": {"notes": ["The plasma frequency is 2.49 eV in the ab plane and 2.34 along c, with a root mean square of 2.44. On their own k-mesh, these sums have 0.33 states per eV and atom at the Fermi level.", "The resistivity times λ is 33.6 × 10⁻¹⁶ Ω m² in the ab plane and 35.4 along c, with a harmonic mean of 34.1."]}, "run_times": {"this_property": ["r²SCAN single point with band energies, 7 runs (12 atoms, 360 k-points, spin-polarised): from 18 s (bands at 42 k-points) to 95 s (bands at 548 k-points) on 16 vCPUs (AMD EPYC), summing to 6.1 min.", "BoltzTraP2, band interpolation and Boltzmann transport, 4 runs (12 atoms, 12 bands): from 5 s (42 irreducible k-points) to 6 s (548 irreducible k-points) on 4 vCPUs (AMD EPYC), summing to 22 s.", "Together these used 99 vCPU-minutes."]}}